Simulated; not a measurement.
{"formula": "NiCoAsO6", "space_group": "P-31c", "property": "surface energy and work function", "of": {"face": "(0 0 0 1)", "termination": "half a plane of Ni, with 3 O at 1.13 Å beneath it as cut"}, "method": {"name": "r²SCAN on a slab", "program": "dft", "known_error": "In our r²SCAN tests on four faces of Fe and Ni, work functions were 0.25 to 1.0 eV too low, and Fe's mean surface energy matched measurement; other magnets' are untested."}, "notes": ["The slab was started in the crystal's magnetic order, and no other was tried at the face.", "The surface stress is rough: in our test on one face of a metal, it went from 0.8 to 1.9 N/m with the mesh and the thickness.", "The moments are sizes, for each element's outermost atoms, however deep those lie. Each is within a sphere whose radius is about 0.4 of its atom's shortest bond, so a change in that bond at the face changes the value by that alone.", "The cut leaves half of one plane on each side, and a face that ends in a whole plane can have very different values.", "The cut breaks 15.2 Ni–O (2.02 Å) bonds per nm², for the two new faces together.", "In r²SCAN+U (U = 2.4 eV on Ni and 2.3 eV on Co) the crystal is a metal. Here it's relaxed and cut without the U, which our slabs keep only for closed shells, or for magnets with a clear gap. The slab's d or f electrons may still have settled in other orbitals than the crystal's, which isn't checked directly.", "The slab's atoms weren't shaken in DFT, so any distortion that orders the orbitals at the face may have been missed. In our tests with a U on six faces whose ions have a choice of orbitals, shaking lowered two surface energies, by 12 and 23%.", "The slab is bare and stoichiometric. A learned potential (PET-OMat) chose its cut and starting positions, from which r²SCAN relaxed it. A reconstruction may have been missed, and no other thickness was tried.", "The remaining notes are on the crystal's structure and ground state.", "Without a U, r²SCAN can turn an insulating oxide or halide with moments into a metal.", "r²SCAN can give a metal moments that are too large, or that the real one lacks, and can choose the wrong order."], "caution": "The crystal's structure or ground state is in some doubt; see the notes after the results.", "structure": {"cell": {"a": 4.768, "c": 8.459}, "sites": [["Ni", "2b", 0, 0, 0], ["Co", "2c", "1/3", "2/3", 0.25], ["As", "2d", "2/3", "1/3", 0.25], ["O", "12i", 0.0031, 0.3538, 0.6333]], "relaxed_in": "r²SCAN", "starting_structure": "a calculated one from the Alexandria database", "slab": {"atoms": 72, "thickness_A": 16.9, "surface_cell": {"a": 4.77, "b": 8.26, "gamma": 90.0}}}, "values": {"surface_energy_J_per_m2": 0.95, "work_function_eV": 6.59, "tensile_surface_stress_averaged_over_directions_N_per_m": -1.5, "outer_atoms_move_out_from_slab_middle_A": {"Ni": -0.52}, "moment_within_spheres_of_topmost_atoms_μB": {"Ni": 1.52, "Co": 0.95}, "their_moment_within_spheres_in_the_crystal_μB": {"Ni": 1.79, "Co": 0.76}}, "ground_state": {"method": "r²SCAN", "program": "dft", "energy_above_hull_meV_per_atom": 60, "magnetic_order": "ferromagnetic"}, "notes_on_the_results": {"notes": ["Another cut of this face gives 1.07 J/m², as the mean of its two sides.", "The remaining notes are on the crystal's structure and ground state.", "The Ni and Co ions lie on a symmetry axis and, by a rough count from the net moment, may have their d level partly filled. Uniform strains that split it led to no clearly lower state, but no run started from a Jahn–Teller distortion that alternates from ion to ion. So r²SCAN could have missed a gap that needs such a distortion, or an order of the orbitals or charges."]}, "run_times": {"this_property": ["The learned potential PET-OMat, first guess at the structure, which DFT may not use (18 atoms): 10 s on 4 vCPUs (AMD EPYC).", "The learned potential PET-OMat, screening and relaxations of candidate slabs, 4 runs: from 49 s (at most 96 atoms, 1 face) to 6.6 min (at most 96 atoms, 10 faces) on 16 vCPUs (AMD EPYC), summing to 12 min.", "r²SCAN relaxation in a fixed cell, 5 runs (spin-polarised, cell with vacuum): from 99 s (36 atoms, 64 k-points, 5 steps) to 11 min (90 atoms, 20 k-points, 8 steps) on 16 vCPUs, summing to 22 min.", "r²SCAN single point, 9 runs (spin-polarised): from 38 s (18 atoms, 1,152 k-points) to 9.0 min (72 atoms, 84 k-points, cell with vacuum) on 16 vCPUs (Intel Xeon), summing to 37 min.", "Together these used 19 vCPU-hours.", "These runs were for 5 cuts of its faces together."]}}